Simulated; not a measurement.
{"formula": "Sc11Fe4In9", "space_group": "Cmmm", "property": "relaxed structure and formation energy", "method": {"name": "r²SCAN", "program": "dft", "known_error": "On magnetic metals in our tests, it missed measured formation enthalpies by 0.08 eV per atom and volumes by 2% on average. Its competing phases and elements may have used any of our builds. Put on one zero, their energies agreed within 0.13 meV per atom in nine of ten, but about one magnetic run in fifty ended in another state."}, "notes": ["A learned potential took the relaxation's first steps, and DFT finished it. No distortion of lower symmetry was looked for, except any that an order of spins or orbitals brings, so the crystal may be unstable against one.", "The hull is built from a list of measured and predicted phases of these elements, in the same method. Most of those were relaxed by a learned potential and then loosely by DFT, which in a few left the potential's cell as it was.", "In our tests the cohesive energies of 22 transition metals missed by 0.4 eV per atom on average, and a compound carries its elements' errors in proportion.", "The states at the Fermi level are averaged over about 0.1 eV.", "A label such as Sc1 counts that element's sites, in the structure's order.", "The formation energy is relative to hcp Sc (ferromagnetic in r²SCAN, unlike the real metal; the moments lower that metal by about 40 meV per Sc atom), ferromagnetic bcc Fe and tetragonal In.", "Our list of phases has no other structure of this formula, so none was compared.", "r²SCAN puts the magnetic metals Cr, Fe and Co too low in energy beside many of their compounds, so one that has been made can seem unstable, most of all where that element is among its competing phases. In our tests, the formation energies of CoSb, Co₂P, Zr₂Co, HfCo₂, FeGe, FeSi and Cr₃Si lay about 0.1 to 0.2 eV per atom above measured ones, but those of Pt's alloys with Cr or Fe (CrPt₃, FePt, FePt₃ and Fe₃Pt) lay about as far below.", "r²SCAN can give a metal moments that are too large, or that the real one lacks, and can choose the wrong order."], "caution": "Some of these results are doubtful; see the notes after them.", "values": {"formation_energy_eV_per_atom": -0.402, "energy_above_hull_meV_per_atom": 56, "cohesive_energy_eV_per_atom": 3.92, "band_gap_eV": 0.0, "states_at_fermi_level_per_eV_per_atom": 0.47, "unenhanced_sommerfeld_coefficient_mJ_per_K2_per_mol_of_atoms": 1.1, "density_g_per_cm3": 5.95, "volume_Å3_per_atom": 20.38, "magnetic_order": "antiferromagnetic", "kind_of_order_is_decided_in_this_method": false, "net_moment_μB_per_formula_unit": 0.0, "dimensions_of_bonding": 3, "is_polar": false, "nearest_neighbours_Å": {"Sc–Fe": 2.67, "Fe–In": 2.81, "Sc–In": 2.96}, "neighbours": {"Sc1": "8 In at 3.05 Å and 4 Sc (2 at 3.28 and 2 at 3.46 Å) [cuboctahedron]", "Sc2 and Sc4": "4 Fe at 2.73 Å, 6 In at 3.16 to 3.22 Å and 4 Sc at 3.46 to 3.51 Å", "Sc3": "8 In (4 at 3.09 and 4 at 3.19 Å) and 5 Sc (1 at 3.28 and 4 at 3.46 Å)", "Sc5": "2 Fe at 2.67 Å (81° apart), 6 In (2 at 2.96, 2 at 2.98 and 2 at 3.25 Å) and 6 Sc at 3.42 to 3.51 Å", "Fe": "6 Sc (2 at 2.67 and 4 at 2.73 Å) and 3 In (1 at 2.81, 1 at 2.92 and 1 at 2.97 Å)", "In1": "4 Fe at 2.81 Å, 8 Sc (4 at 3.20 and 4 at 3.22 Å) and 2 In at 3.46 Å", "In2 and In3": "1 Fe at 2.92 to 2.97 Å, 8 Sc at 2.96 to 3.25 Å and 3 In (1 at 3.00 to 3.01 and 2 at 3.46 Å)"}, "shortest_distances_of_other_pairs_Å": {"Fe–Fe": 3.46}, "lowest_mixture_of_other_formulas": [{"formula": "ScIn", "space_group": "P4/mmm", "share_of_atoms": 0.75, "formation_energy_eV_per_atom": -0.556, "structure_is_from": "the Materials Project"}, {"formula": "ScFe2", "space_group": "Fd-3m", "share_of_atoms": 0.25, "formation_energy_eV_per_atom": -0.164, "structure_is_from": "the Materials Project"}], "energy_above_that_mixture_meV_per_atom": 56}, "structure": {"cell": {"a": 13.753, "b": 20.562, "c": 3.459}, "sites": [["Sc", "2a", 0, 0, 0], ["Sc", "4g", 0.3046, 0, 0], ["Sc", "4i", 0, 0.1596, 0], ["Sc", "4i", 0, 0.368, 0], ["Sc", "8p", 0.2489, 0.3331, 0], ["Fe", "8q", 0.144, 0.4031, 0.5], ["In", "2c", 0.5, 0, 0.5], ["In", "8q", 0.1091, 0.2607, 0.5], ["In", "8q", 0.1463, 0.0733, 0.5]], "relaxed_in": "r²SCAN", "before_relaxation": {"source": "a guess, made by putting other elements into a known structure and scaling its cell", "space_group": "Cmmm", "cell": {"a": 13.904, "b": 20.747, "c": 3.403}, "sites": [["Sc", "2a", 0, 0, 0], ["Sc", "4g", 0.3139, 0, 0], ["Sc", "4i", 0, 0.1579, 0], ["Sc", "4i", 0, 0.3738, 0], ["Sc", "8p", 0.2476, 0.3331, 0], ["Fe", "8q", 0.1499, 0.3984, 0.5], ["In", "2c", 0.5, 0, 0.5], ["In", "8q", 0.1072, 0.2605, 0.5], ["In", "8q", 0.1483, 0.0722, 0.5]]}}, "notes_on_the_results": {"notes": ["The magnetic order is undecided, since the lowest states are too close to rank with confidence."]}, "run_times": {"relaxation_and_ground_state": ["The learned potential PET-OMat, first guess at the structure, which DFT may not use (24 atoms): 7 s on 4 vCPUs (Intel Xeon).", "r²SCAN single point (24 atoms, 24 k-points, spin-polarised): 51 s on 4 vCPUs (Intel Xeon).", "r²SCAN single point, 27 runs: from 18 s (24 atoms, 96 k-points, spin-polarised, light settings) to 6.2 min (96 atoms, 32 k-points, spin-polarised, light settings) on 16 vCPUs, summing to 42 min.", "r²SCAN relaxation (24 atoms, 99 k-points, spin-polarised, 6 steps): 2.6 min on 16 vCPUs (Intel Xeon).", "r²SCAN single point, 3 runs (24 atoms, spin-polarised, light settings): from 92 s (99 k-points) to 1.8 min (96 k-points) on 16 vCPUs (Intel Xeon), summing to 4.9 min.", "r²SCAN single point with band energies (48 atoms, 96 k-points, bands at 72 k-points, spin-polarised): 2.0 min on 16 vCPUs (AMD EPYC).", "Together these used 14 vCPU-hours."]}}